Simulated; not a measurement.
{"formula": "IrAl", "space_group": "Pm-3m", "property": "vacancy", "of": {"defect": "Al vacancy", "charge": 0}, "method": {"name": "r²SCAN supercell, relaxed in a fixed cell", "program": "dft", "known_error": "In 25 pure metals the vacancy's energy was 0.3 eV from the measured one on average and up to 1.1 eV off; no alloy or metallic compound was checked, and of magnetic compounds only two oxides, whose O vacancies were 0.3 and 0.9 eV too high."}, "notes": ["It is in a supercell of 64 atoms that repeats every 10.4 Å.", "In the compound the chemical potential of Al is at most its element's, and wherever it is lower, the vacancy costs less by as much.", "The values leave out spin–orbit coupling."], "caution": "Some of these results are doubtful; see the notes after them.", "structure": {"cell": {"a": 2.993}, "sites": [["Ir", "1a", 0, 0, 0], ["Al", "1b", 0.5, 0.5, 0.5]], "relaxed_in": "r²SCAN", "starting_structure": "a calculated one from the Materials Project"}, "values": {"formation_energy_with_its_atom_put_in_its_element_eV": 1.48, "the_same_with_no_atom_moved_eV": 1.68, "element_as": "fcc Al (space group Fm-3m)", "change_of_net_moment_muB": 0.0}, "ground_state": {"method": "r²SCAN", "program": "dft", "energy_above_hull_meV_per_atom": 0, "magnetic_order": "none"}, "notes_on_the_results": {"notes": ["Relaxing moves the nearest atoms: 8 Ir by 0.02 Å outwards on average; 6 Al by 0.07 Å inwards on average.", "The defect shifts the Fermi level of so small a cell, so the energy can lie 0.5 eV above a lone defect's.", "A learned potential (PET-OMat) gave DFT its first guess, and found no other low minimum by pushing the atoms around this vacancy."]}, "run_times": {"this_property": ["The learned potential PET-OMat, relaxations of a supercell with a vacancy (63 atoms, 1 defect position): 21 s on 16 vCPUs (Intel Xeon).", "r²SCAN relaxation in a fixed cell, 2 runs (3×3×3 k-mesh, 3 steps): 23 s (64 atoms) and 39 s (63 atoms) on 16 vCPUs (AMD EPYC).", "r²SCAN single point, 3 runs (63 atoms): from 34 s (6×6×6 k-mesh) to 75 s (3×3×3 k-mesh, spin-polarised) on 16 vCPUs, summing to 3.0 min.", "r²SCAN single point, 3 runs: from 1 s (2 atoms, 864 k-points) to 39 s (63 atoms, 3×3×3 k-mesh) on 4 vCPUs (Intel Xeon), summing to 43 s.", "Together these used 74 vCPU-minutes.", "Its runs, timed or not, include those on the perfect crystal, but not any shared ones behind its element's energy."]}}